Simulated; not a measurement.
{"material": "Hf0.5Zr0.5O2 with Ti on 6.25% of the cation sites, as a (001) film at 0% biaxial strain", "series": ["Hf0.5Zr0.5O2 with 2 X on cation sites, in a cell of 32 formula units, as a (001) film at 0% strain: the element X changes", "Fluorite oxides with 2 Ti on cation sites, in a cell of 32 formula units, as a (001) film at 0% strain: the host changes", "Hf0.5Zr0.5O2 with n Ti on cation sites, in a cell of 32 formula units, as a (001) film at 0% strain: the number n changes", "Hf0.5Zr0.5O2 with 2 Ti on cation sites, in a cell of 32 formula units, as a (001) film: the strain changes"], "method": "Plane-wave PAW DFT in our DFT code, with static nuclei, in a neutral periodic cell of 32 formula units, Hf15Zr15Ti2O64. Structures were searched with the learned potential PET-MAD, which also proposed the steps, and relaxed on r²SCAN+rVV10's forces at the k-point (¼, ¼, ¼). Values in r²SCAN, PBEsol and LDA are each relaxed again in that functional, on its own lattice, and HSE06's are single points on the r²SCAN+rVV10 structures. Energies, gaps and charges are taken on four k-points that include Γ, after a search for lower electronic states, which also tries spin in the main method, and in the others if the gap is narrow. A gap is between the last filled and the first empty level there, a defect's included. The smooth cutoff is centred at 570 eV, or 510 eV in HSE06. The film is a bulk cell with no surfaces, whose plane is held at this strain from the same composition's stress-free polar phase (positive is tensile). It can stretch and shear out of that plane. The polar phase's long axis is a, its polar and spacer layers alternate along b, and its polar axis is c. Space groups are those of the pure oxides. The starting state was tested for a plateau by relaxing its atoms further, towards 0.001 eV/Å, and then its cell if they moved, and any fall of over 0.5 meV per formula unit was kept. The reversed states and any minimum on a route weren't tested so. The cations are in one fixed quasi-random arrangement. Coordinations are Hoppe's effective ones, with their weighted bond lengths. The dopants' and vacancies' sites aren't searched again in the reversed state, so it can differ in energy. Uniform reversal is a climbing elastic band on which the rows of anions along c are held in step, as is the ions' net shift along a and b. The atoms are otherwise free. A barrier is its top over the starting state. That top wasn't tested for a second unstable direction, so a lower way may lie beside it. The polarisation is half the charge that a reversal moves along c, by Berry phases. Those phases, and the images' and the reversed state's energies, are at (¼, ¼, ¼). The steepest slope is the field along c at which the band's own path would run downhill throughout. Nothing is relaxed in a field, so it only estimates the intrinsic coercive field. Real films switch by nuclei and moving walls, at lower fields. The free path holds no atoms, and its barrier depends on the cell's size. It was searched with PET-MAD, on which its way between the saddles rests. The other methods have only the saddle that is highest in the main one.", "known_errors": ["The checks against measurements give mean differences, for r²SCAN+rVV10 unless another method is named. Our marks were set beforehand. A value's is in brackets, and changes between compositions or stresses have to be within 50% of their size, with 80% going the right way.", "The polarisation by the tetragonal route, against spontaneous ones inferred from Y-doped HfO2 films: 12% off on 3 values (mark 20%). This met our marks.", "That polarisation, against √3 times the remanent one of (111) HfO2 films with Ce, Y or Zr: 2.1 times as large on 5 values (mark 20%); the changes are 46% off; 2 of 2 go the right way. This missed our marks. A remanent value counts only the part of a film that is polar and switches.", "The steepest slope of a uniform reversal's energy against its polarisation, on the route where it's least, against the coercive fields along c of (111) HfO2 films with Ce, Y or Zr: 7.7 times as large on 5 values (mark 50%). This missed our marks. Films switch by nuclei and moving walls.", "Barriers have no measured values. Other dopants weren't checked, nor the effects of vacancies or strain.", "VASP's r²SCAN+rVV10 differs by 4% on 22 barriers (of 74 meV per formula unit on average).", "In undoped crystals, on 24 barriers (of 106 meV per formula unit on average), the differences from the RPA are 5% for r²SCAN+rVV10, 7% for r²SCAN, 5% for PBEsol, 9% for LDA and 12% for HSE06.", "The free path is searched twice, the second time harder, and the lower sound one is kept. ", "Our DFT code warns that the Berry phases' mesh is coarse, but 2×2×4 k-points changed 15 polarisations by 0.3% at most.", "Another quasi-random arrangement of the dopants changed 48 uniform barriers by 11% on average, and 37 meV per formula unit at most."], "starting_state": {"r²SCAN+rVV10": {"a_b_c_A": [5.243, 5.019, 5.049], "angles_deg": [90.2, 90.0, 90.0], "volume_per_cation_site_A3": 33.21, "by_element": {"Ti": {"coordination": 5.9, "bond_A": 2.015, "bader_charge_e": 2.36}, "Hf": {"coordination": 6.8, "bond_A": 2.13, "bader_charge_e": 2.73}, "Zr": {"coordination": 6.7, "bond_A": 2.143, "bader_charge_e": 2.69}, "O": {"coordination": 3.4, "bond_A": 2.126, "bader_charge_e": -1.34}}, "mean_anion_shifts_from_fluorite_A": {"tetragonal_along_a": 0.36, "polar_along_c": 0.282, "antipolar_along_c": 0.282}, "mean_stress_in_the_plane_GPa": 0.0}, "gap_eV": {"r²SCAN+rVV10": 3.4, "HSE06": 4.67}}, "uniform_reversal": {"by the tetragonal structure": {"motion": "The threefold oxygens go back through their fluorite sites, and the same layers end polar.", "barrier_meV_per_formula_unit": {"r²SCAN+rVV10": 60.7, "r²SCAN": 56.1, "PBEsol": 58.5, "LDA": 60.4, "HSE06": 55.2}, "polarisation_uC_per_cm2": {"r²SCAN+rVV10": 53.5, "r²SCAN": 50.5, "PBEsol": 54.3, "LDA": 57.3}, "steepest_slope_as_a_field_there_and_back_MV_per_cm": {"r²SCAN+rVV10": [10.8, 15.5], "r²SCAN": [10.1, 14.3], "PBEsol": [10.8, 14.9], "LDA": [12.0, 15.7]}, "reversed_state's_energy_meV_per_formula_unit": {"r²SCAN+rVV10": 2.4, "r²SCAN": 2.6, "PBEsol": 2.1, "LDA": 2.2}, "r²SCAN+rVV10": {"tetragonal_minimum": "yes", "anions'_mean_travel_against_the_cations_A": 0.566, "effective_charge_of_an_anion_over_that_travel_e": -1.96, "images": {"charge_switched_uC_per_cm2": [0.0, 7.5, 15.2, 23.7, 34.5, 42.2, 52.8, 64.6, 77.2, 85.2, 92.6, 99.7, 107.0], "energy_meV_per_formula_unit": [0.0, 7.3, 23.6, 39.9, 47.0, 44.7, 41.4, 50.6, 60.7, 54.2, 35.6, 13.3, 2.4], "largest_force_left_eV_per_A": 0.03}}, "top": {"r²SCAN+rVV10": {"a_b_c_A": [5.243, 5.019, 5.07], "angles_deg": [90.5, 90.0, 90.0], "volume_per_cation_site_A3": 33.35, "by_element": {"Ti": {"coordination": 4.4, "bond_A": 1.914, "bader_charge_e": 2.34}, "Hf": {"coordination": 6.2, "bond_A": 2.112, "bader_charge_e": 2.73}, "Zr": {"coordination": 6.3, "bond_A": 2.132, "bader_charge_e": 2.7}, "O": {"coordination": 3.1, "bond_A": 2.106, "bader_charge_e": -1.34}}, "mean_anion_shifts_from_fluorite_A": {"tetragonal_along_a": 0.323, "polar_along_c": -0.119, "antipolar_along_c": -0.084}, "mean_stress_in_the_plane_GPa": -1.5}, "gap_eV": {"r²SCAN+rVV10": 3.64, "HSE06": 4.92}}}, "with the layers changing roles": {"motion": "The spacer layers turn polar as the polar ones turn into spacers. Halfway is the Pbcn structure, or the tetragonal one where the antipolar shift vanishes.", "barrier_meV_per_formula_unit": {"r²SCAN+rVV10": 57.4, "PBEsol": 55.6, "LDA": 58.4, "HSE06": 52.3}, "polarisation_uC_per_cm2": {"r²SCAN+rVV10": 53.3, "r²SCAN": 50.2, "PBEsol": 54.2, "LDA": 57.2}, "steepest_slope_as_a_field_there_and_back_MV_per_cm": {"r²SCAN+rVV10": [13.5, 13.1], "PBEsol": [13.0, 12.5], "LDA": [14.0, 13.8]}, "reversed_state's_energy_meV_per_formula_unit": {"r²SCAN+rVV10": 0.0, "r²SCAN": 0.0, "PBEsol": -0.1, "LDA": -0.1}, "no_field": "In r²SCAN the band takes another way, or is too irregular for one.", "antipolar_shift_near_halfway_A": {"r²SCAN+rVV10": 0.02, "r²SCAN": 0.13, "PBEsol": 0.02, "LDA": 0.02}, "r²SCAN+rVV10": {"anions'_mean_travel_against_the_cations_A": 0.564, "effective_charge_of_an_anion_over_that_travel_e": -1.96, "images": {"charge_switched_uC_per_cm2": [0.0, 8.0, 15.9, 24.7, 34.8, 43.2, 52.0, 61.5, 71.3, 81.0, 90.1, 98.6, 106.7], "energy_meV_per_formula_unit": [0.0, 9.6, 30.9, 50.3, 57.4, 54.9, 51.8, 53.9, 57.1, 51.1, 32.3, 10.1, 0.0], "largest_force_left_eV_per_A": 0.04}}, "top": {"r²SCAN+rVV10": {"a_b_c_A": [5.243, 5.019, 5.064], "angles_deg": [90.6, 89.6, 90.0], "volume_per_cation_site_A3": 33.31, "by_element": {"Ti": {"coordination": 4.8, "bond_A": 1.941, "bader_charge_e": 2.35}, "Hf": {"coordination": 6.1, "bond_A": 2.11, "bader_charge_e": 2.73}, "Zr": {"coordination": 6.4, "bond_A": 2.135, "bader_charge_e": 2.7}, "O": {"coordination": 3.1, "bond_A": 2.109, "bader_charge_e": -1.35}}, "mean_anion_shifts_from_fluorite_A": {"tetragonal_along_a": 0.316, "polar_along_c": 0.091, "antipolar_along_c": 0.082}, "mean_stress_in_the_plane_GPa": -1.5}, "gap_eV": {"r²SCAN+rVV10": 3.61, "HSE06": 4.9}}}, "across the cation planes": {"motion": "The threefold oxygens go on through a plane of cations, by the Pbcm structure. That moves charge the opposite way to the other two routes.", "barrier_meV_per_formula_unit": {"r²SCAN+rVV10": 138.0, "r²SCAN": 152.4, "PBEsol": 140.6, "LDA": 136.1, "HSE06": 169.0}, "polarisation_uC_per_cm2": {"r²SCAN+rVV10": 68.4, "r²SCAN": 70.7, "PBEsol": 67.9, "LDA": 67.0}, "steepest_slope_as_a_field_there_and_back_MV_per_cm": {"r²SCAN+rVV10": [14.7, 14.8], "r²SCAN": [15.5, 15.6], "PBEsol": [15.4, 15.5], "LDA": [15.9, 16.1]}, "reversed_state's_energy_meV_per_formula_unit": {"r²SCAN+rVV10": 0.4, "r²SCAN": 0.6, "PBEsol": 0.2, "LDA": 0.2}, "r²SCAN+rVV10": {"anions'_mean_travel_against_the_cations_A": 0.698, "effective_charge_of_an_anion_over_that_travel_e": -2.03, "images": {"charge_switched_uC_per_cm2": [0.0, 8.8, 20.0, 34.2, 50.8, 68.6, 86.4, 102.8, 116.9, 128.1, 136.9], "energy_meV_per_formula_unit": [0.0, 9.2, 38.4, 81.2, 121.2, 137.9, 121.1, 81.4, 38.7, 9.5, 0.4], "largest_force_left_eV_per_A": 0.03}}, "top": {"r²SCAN+rVV10": {"a_b_c_A": [5.243, 5.019, 4.937], "angles_deg": [90.2, 90.0, 90.0], "volume_per_cation_site_A3": 32.47, "by_element": {"Ti": {"coordination": 5.5, "bond_A": 1.982, "bader_charge_e": 2.34}, "Hf": {"coordination": 6.2, "bond_A": 2.118, "bader_charge_e": 2.72}, "Zr": {"coordination": 6.2, "bond_A": 2.132, "bader_charge_e": 2.68}, "O": {"coordination": 3.1, "bond_A": 2.1, "bader_charge_e": -1.34}}, "mean_anion_shifts_from_fluorite_A": {"tetragonal_along_a": 0.366, "polar_along_c": 0.618, "antipolar_along_c": 0.618}, "mean_stress_in_the_plane_GPa": 1.2}, "gap_eV": {"r²SCAN+rVV10": 3.53, "HSE06": 4.72}}}}, "easiest_uniform_route": {"r²SCAN+rVV10": "with the layers changing roles", "PBEsol": "with the layers changing roles", "LDA": "with the layers changing roles or by the tetragonal structure (within 2 meV)", "HSE06": "with the layers changing roles"}, "lowest_free_path_found": {"search": "PET-MAD relaxed 14 paths, towards 3 reversed states. The one that was kept, by its r²SCAN+rVV10 top, began as the route across the cation planes, taken by single rows of oxygen. It has 8 high summits in PET-MAD, of which r²SCAN+rVV10 refined 1.", "barrier_meV_per_formula_unit": {"r²SCAN+rVV10": 33.5, "r²SCAN": 35.2, "PBEsol": 30.1, "LDA": 31.9, "HSE06": 37.5}, "PET-MAD": {"deepest_well_on_the_way_under_both_polar_states_meV_per_formula_unit": 12}, "r²SCAN+rVV10": {"barrier_eV_per_cell": 1.07, "barrier_over_the_lowest_uniform_one": 0.58, "rows_of_oxygen_at_the_top": {"under a fifth of the way": 0, "on their way": 4, "over four fifths of the way": 4}}, "top": {"r²SCAN+rVV10": {"a_b_c_A": [5.243, 5.019, 5.059], "angles_deg": [87.4, 89.9, 90.0], "volume_per_cation_site_A3": 33.24, "by_element": {"Ti": {"coordination": 6.0, "bond_A": 2.026, "bader_charge_e": 2.35}, "Hf": {"coordination": 6.7, "bond_A": 2.13, "bader_charge_e": 2.73}, "Zr": {"coordination": 6.6, "bond_A": 2.139, "bader_charge_e": 2.69}, "O": {"coordination": 3.3, "bond_A": 2.124, "bader_charge_e": -1.34}}, "mean_anion_shifts_from_fluorite_A": {"tetragonal_along_a": 0.294, "polar_along_c": 0.851, "antipolar_along_c": 0.852}, "mean_stress_in_the_plane_GPa": 0.8}, "gap_eV": {"r²SCAN+rVV10": 3.42, "HSE06": 4.69}}}, "changes": {"from": "Hf0.5Zr0.5O2 with Ti on 6.25% of the cation sites, stress-free", "the barrier to uniform reversal by the tetragonal structure, in meV per formula unit": {"r²SCAN+rVV10": 4.0, "r²SCAN": -0.5, "PBEsol": 3.7, "LDA": 6.1, "HSE06": 4.6, "methods_agree_on_the_sign": "too close to tell"}, "the barrier to uniform reversal with the layers changing roles, in meV per formula unit": "Not compared, as the two cases' bands pass by different structures halfway.", "the barrier to uniform reversal across the cation planes, in meV per formula unit": {"r²SCAN+rVV10": 2.8, "r²SCAN": 3.9, "PBEsol": 2.8, "LDA": 2.3, "HSE06": 3.2, "methods_agree_on_the_sign": "yes"}, "the barrier on the lowest free path found, in meV per formula unit": {"r²SCAN+rVV10": -18.0, "r²SCAN": -13.4, "PBEsol": -20.0, "LDA": -18.7, "HSE06": -8.0, "methods_agree_on_the_sign": "yes", "note": "The two paths lead to different reversed states, by different routes, which the methods can rank differently."}, "the polarisation that reverses by the tetragonal structure, in μC/cm²": {"r²SCAN+rVV10": -0.2, "r²SCAN": -0.2, "PBEsol": -0.1, "LDA": 0.1, "methods_agree_on_the_sign": "too close to tell"}, "the polarisation that reverses across the cation planes, in μC/cm²": {"r²SCAN+rVV10": 0.0, "r²SCAN": 0.2, "PBEsol": 0.0, "LDA": 0.0, "methods_agree_on_the_sign": "too close to tell"}}, "r²SCAN+rVV10_structure_at_the_top_with_the_layers_changing_roles": {"cell_A": [[10.486, 0.0, 0.0], [0.0, 10.037, 0.0], [0.078, -0.097, 10.127]], "fractional_positions": {"Ti": "0.0171 0.9944 0.0103; 0.2380 0.5042 0.2667", "Hf": "0.0078 0.0045 0.5116; 0.9906 0.2480 0.7656; 0.0073 0.5035 0.5112; 0.9931 0.7443 0.2601; 0.2572 0.2472 0.5098; 0.2563 0.7423 0.5065; 0.5057 0.2483 0.2682; 0.4870 0.2509 0.7618; 0.5035 0.5082 0.0143; 0.5062 0.4981 0.5129; 0.5035 0.7472 0.2639; 0.7415 0.0100 0.7608; 0.7448 0.2531 0.0071; 0.7596 0.2457 0.5116; 0.7478 0.7545 0.0103", "Zr": "0.9927 0.2376 0.2542; 0.0092 0.4982 0.0127; 0.9951 0.7525 0.7662; 0.2436 0.0046 0.2638; 0.2410 0.0040 0.7633; 0.2557 0.2591 0.0233; 0.2404 0.5031 0.7620; 0.2577 0.7513 0.0186; 0.5016 0.0054 0.0158; 0.5043 0.0002 0.5125; 0.4895 0.7485 0.7598; 0.7500 0.9962 0.2601; 0.7489 0.4991 0.2609; 0.7458 0.5057 0.7634; 0.7573 0.7477 0.5148", "O": "0.1502 0.1284 0.1388; 0.1057 0.1370 0.3915; 0.1464 0.1378 0.6418; 0.0866 0.1199 0.8923; 0.0953 0.3784 0.1524; 0.1701 0.3962 0.4037; 0.0858 0.3894 0.6550; 0.1529 0.3762 0.8989; 0.1560 0.6243 0.1458; 0.1022 0.6352 0.3899; 0.1471 0.6356 0.6390; 0.1009 0.6291 0.8908; 0.0923 0.8789 0.1453; 0.1604 0.8877 0.4053; 0.0860 0.8923 0.6562; 0.1573 0.8817 0.9032; 0.4012 0.1391 0.1386; 0.3555 0.1118 0.3905; 0.3951 0.1194 0.6390; 0.3424 0.1256 0.8913; 0.3390 0.3916 0.1599; 0.4170 0.3510 0.4133; 0.3377 0.3648 0.6533; 0.4049 0.3707 0.9051; 0.4060 0.6393 0.1327; 0.3477 0.6044 0.3820; 0.3952 0.6181 0.6347; 0.3493 0.6208 0.8897; 0.3484 0.8815 0.1503; 0.4102 0.8526 0.4080; 0.3360 0.8632 0.6525; 0.4069 0.8699 0.9021; 0.6537 0.1289 0.1382; 0.6066 0.1248 0.3871; 0.6453 0.1351 0.6369; 0.5926 0.1393 0.8897; 0.5911 0.3848 0.1521; 0.6614 0.3793 0.4030; 0.5874 0.3893 0.6587; 0.6546 0.3957 0.9071; 0.6531 0.6282 0.1377; 0.6018 0.6235 0.3867; 0.6464 0.6324 0.6384; 0.5983 0.6402 0.8916; 0.5946 0.8839 0.1520; 0.6580 0.8792 0.4026; 0.5890 0.8893 0.6576; 0.6604 0.8972 0.9074; 0.9084 0.0925 0.1344; 0.8561 0.1179 0.3877; 0.8969 0.1190 0.6381; 0.8398 0.1374 0.8796; 0.8411 0.3480 0.1561; 0.9147 0.3631 0.4030; 0.8382 0.3640 0.6540; 0.9013 0.3772 0.9003; 0.9031 0.6040 0.1443; 0.8537 0.6188 0.3895; 0.8992 0.6204 0.6388; 0.8498 0.6351 0.8865; 0.8377 0.8438 0.1623; 0.9114 0.8675 0.4015; 0.8387 0.8664 0.6573; 0.9124 0.8833 0.9114"}}, "notes_on_the_results": {"doubts": ["In r²SCAN the band with the layers changing roles settled on another way than in r²SCAN+rVV10, so its top (51.9 meV per formula unit) isn't counted as this route's barrier."]}, "run_times": ["tighter r²SCAN+rVV10 relaxations of the phases in our DFT code, 7 runs (96 atoms): 59 to 170 s each on 8 vCPUs (AMD EPYC, Intel Xeon).", "one route's r²SCAN+rVV10 relaxations and elastic bands in our DFT code, with starts and steps from PET-MAD, 3 runs (96 atoms): 604 to 1,186 s each on 8 vCPUs (AMD EPYC, Intel Xeon).", "a search for paths with PET-MAD, and its r²SCAN+rVV10 saddles in our DFT code, 2 runs (96 atoms): 820 to 1,216 s each on 16 vCPUs (AMD EPYC, Intel Xeon).", "r²SCAN+rVV10 single points in our DFT code, with a search for lower electronic states and Bader charges (96 atoms): 2,842 s on 8 vCPUs (Intel Xeon).", "the phases, bands and saddle relaxed again in r²SCAN, in our DFT code, with steps from PET-MAD (96 atoms): 5,012 s on 8 vCPUs (Intel Xeon).", "tighter r²SCAN relaxations of the phases in our DFT code (96 atoms): 450 s on 8 vCPUs (Intel Xeon).", "r²SCAN single points in our DFT code, with a search for lower electronic states (96 atoms): 2,040 s on 8 vCPUs (Intel Xeon).", "the phases, bands and saddle relaxed again in PBEsol, in our DFT code, with steps from PET-MAD (96 atoms): 1,509 s on 8 vCPUs (Intel Xeon).", "tighter PBEsol relaxations of the phases in our DFT code (96 atoms): 182 s on 8 vCPUs (AMD EPYC).", "PBEsol single points in our DFT code, with a search for lower electronic states (96 atoms): 361 s on 8 vCPUs (Intel Xeon).", "the phases, bands and saddle relaxed again in LDA, in our DFT code, with steps from PET-MAD (96 atoms): 2,587 s on 8 vCPUs (Intel Xeon).", "tighter LDA relaxations of the phases in our DFT code (96 atoms): 630 s on 8 vCPUs (Intel Xeon).", "LDA single points in our DFT code, with a search for lower electronic states (96 atoms): 440 s on 8 vCPUs (Intel Xeon).", "HSE06 single points in our DFT code, with a search for lower electronic states (96 atoms): 4,403 s on 16 vCPUs (Intel Xeon).", "r²SCAN+rVV10 single points in our DFT code, with a search for lower electronic states and Berry phases (96 atoms): 2,998 s on 8 vCPUs (Intel Xeon).", "r²SCAN single points in our DFT code, with a search for lower electronic states and Berry phases (96 atoms): 4,934 s on 8 vCPUs (Intel Xeon).", "PBEsol single points in our DFT code, with a search for lower electronic states and Berry phases (96 atoms): 926 s on 8 vCPUs (Intel Xeon).", "LDA single points in our DFT code, with a search for lower electronic states and Berry phases (96 atoms): 780 s on 8 vCPUs (Intel Xeon)."]}